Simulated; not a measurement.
{"formula": "CsHg2PuCl8", "space_group": "P-1", "property": "relaxed structure and formation energy", "method": {"name": "r²SCAN+rVV10", "program": "dft", "known_error": "On compounds of Pa to Cm in our tests, with or without rVV10, it missed over 50 measured formation enthalpies by 0.07 to 0.08 eV per atom and 147 volumes by 2.2% on average."}, "notes": ["A learned potential took the relaxation's first steps, and DFT finished it. No distortion of lower symmetry was looked for, except any that an order of spins or orbitals brings, so the crystal may be unstable against one.", "The values with spin–orbit coupling rest on a further run, with no atom moved and the spins started along c. All the others leave it out. With Pa to Cm we haven't tested the coupling's effect on the formation energy against measurement, and it can differ much between functionals and between programs.", "The hull is built from a list of measured and predicted phases of these elements, in the same method. Most of those were relaxed by a learned potential and then loosely by DFT, which in a few left the potential's cell as it was.", "In our tests the cohesive energies of Th to Cm missed by up to 1 eV per atom.", "The density takes Pu's mass number as 244.", "A label such as Cl1 counts that element's sites, in the structure's order.", "Our list of phases has no other structure of this formula, so none was compared.", "A partly filled 5f shell has several states in r²SCAN, and a calculation can end in one that is up to 0.1 eV per atom above the lowest, with another gap and another ranking of the magnetic orders.", "The moments on plutonium are the spins alone, without the orbital moment, which opposes the spin and is usually as large or larger. The real moments on plutonium, and their order, may be quite different, or they may vanish. With five 5f electrons plutonium's real moment is about 1 μB at most, and with six it is zero, so a larger spin here doesn't mean a larger real moment.", "Plutonium has no stable isotope, so this crystal is radioactive.", "Its two gaps alone don't show whether spin–orbit coupling has inverted the bands.", "With spin–orbit coupling a gap in r²SCAN+rVV10 is usually too narrow, unless the bands are inverted, so it needn't be nearer the real one than the gap without.", "r²SCAN+rVV10 can choose the wrong magnetic order, or give one to a crystal that really has none."], "caution": "Some of these results are doubtful; see the notes after them.", "values": {"formation_energy_eV_per_atom": -1.596, "energy_above_hull_meV_per_atom": 86, "cohesive_energy_eV_per_atom": 2.97, "band_gap_eV": 0.92, "gap_is_direct": true, "least_direct_gap_eV": 0.92, "density_g_per_cm3": 4.82, "volume_Å3_per_atom": 30.47, "magnetic_order": "ferromagnetic", "kind_of_order_is_decided_in_this_method": false, "net_moment_μB_per_formula_unit": 5.0, "formation_energy_with_spin_orbit_eV_per_atom": -1.584, "band_gap_with_spin_orbit_eV": 0.61, "dimensions_of_bonding": 3, "is_polar": false, "nearest_neighbours_Å": {"Hg–Cl": 2.37, "Pu–Cl": 2.66, "Cs–Cl": 3.36}, "neighbours": {"Cs": "10 Cl (8 at 3.36 to 3.71 and 2 at 4.24 Å) [2 more Cl at 4.52 Å]", "Hg": "5 Cl (2 at 2.37 to 2.39 and 3 at 2.84 to 2.94 Å, the nearest two 169° apart)", "Pu": "6 Cl (2 at 2.66, 2 at 2.73 and 2 at 2.80 Å) [PuCl₆ octahedron, angles 82 to 98°]", "Cl1": "1 Pu at 2.73 Å, 1 Hg at 2.84 Å and 2 Cs at 3.71 and 4.24 Å", "Cl2": "1 Pu at 2.66 Å, 1 Hg at 2.94 Å and 1 Cs at 3.36 Å", "Cl3": "1 Hg at 2.39 Å and 1 Pu at 2.80 Å", "Cl4": "2 Hg at 2.37 and 2.93 Å (98° apart) and 2 Cs at 3.62 Å"}, "lowest_mixture_of_other_formulas": [{"formula": "CsHg5Cl11", "space_group": "C2/m", "share_of_atoms": 0.472, "formation_energy_eV_per_atom": -1.046, "structure_is_from": "the Materials Project"}, {"formula": "Cs2PuCl6", "space_group": "P-3m1", "share_of_atoms": 0.25, "formation_energy_eV_per_atom": -2.354, "structure_is_from": "the Materials Project"}, {"formula": "PuCl3", "space_group": "P6_3/m", "share_of_atoms": 0.222, "formation_energy_eV_per_atom": -2.514, "structure_is_from": "the Materials Project"}, {"formula": "HgCl", "space_group": "I4/mmm", "share_of_atoms": 0.056, "formation_energy_eV_per_atom": -0.738, "structure_is_from": "the Materials Project"}], "energy_above_that_mixture_meV_per_atom": 86}, "structure": {"cell": {"a": 6.334, "b": 6.897, "c": 9.064, "alpha": 109.08, "beta": 97.4, "gamma": 96.75}, "sites": [["Cs", "1a", 0, 0, 0], ["Hg", "2i", 0.4671, 0.3023, 0.7761], ["Pu", "1g", 0, 0.5, 0.5], ["Cl", "2i", 0.0935, 0.5657, 0.2329], ["Cl", "2i", 0.2177, 0.8788, 0.6693], ["Cl", "2i", 0.3436, 0.281, 0.5103], ["Cl", "2i", 0.46, 0.7327, 0.9711]], "relaxed_in": "r²SCAN+rVV10", "before_relaxation": {"source": "a calculated one from the Alexandria database", "space_group": "P-1", "cell": {"a": 6.685, "b": 7.231, "c": 9.659, "alpha": 111.51, "beta": 95.55, "gamma": 98.67}, "sites": [["Cs", "1a", 0, 0, 0], ["Hg", "2i", 0.4685, 0.308, 0.7748], ["Pu", "1g", 0, 0.5, 0.5], ["Cl", "2i", 0.1264, 0.5342, 0.2501], ["Cl", "2i", 0.2175, 0.8656, 0.6724], ["Cl", "2i", 0.319, 0.2981, 0.5343], ["Cl", "2i", 0.4431, 0.7336, 0.9939]]}}, "notes_on_the_results": {"notes": ["The lowest orders that were compared lie within 1 meV per magnetic atom of each other, so in this method the crystal would order only below about 10 K, if at all, unless other pairs of spins couple more strongly.", "Through its 5 Cl, Hg shares an edge with 1 Hg, and corners with 3 Pu. Through its 6 Cl, Pu shares corners with 6 Hg. That count leaves out Cs.", "The formation energy is relative to bcc Cs, solid Hg, distorted δ-Pu (not its usual form, antiferromagnetic in r²SCAN+rVV10, unlike the real metal) and Cl₂ molecules.", "The magnetic order is undecided, since the lowest states are too close to rank with confidence.", "The band gap is direct, at a point near k = (0.11, 0.09, −0.01). Both edges of the gap belong to the majority spin. The valence bands are as high at Γ, to within 0.01 eV. r²SCAN puts the filled 5f levels of plutonium too high and the empty ones too low, so the real gap may be much wider than r²SCAN's, as it was by 1.5 to 2 eV in our tests of three dioxides. Here k is in the reciprocal axes of the conventional cell."]}, "run_times": {"relaxation_and_ground_state": ["The learned potential PET-OMat, first guess at the structure, which DFT may not use (12 atoms): 8 s on 4 vCPUs (Intel Xeon).", "r²SCAN+rVV10 single point, 28 runs (spin-polarised): from 37 s to 19 min (both of those: 24 atoms, 36 k-points, light settings) on 16 vCPUs, summing to 73 min.", "r²SCAN+rVV10 relaxation, 2 runs (12 atoms, spin-polarised): 2.0 min (60 k-points, 2 steps) and 12 min (48 k-points, 13 steps) on 16 vCPUs (Intel Xeon).", "r²SCAN+rVV10 single point with band energies, 3 runs (12 atoms, spin-polarised): from 2.5 min (36 k-points, bands at 20 k-points) to 3.6 min (120 k-points, bands at 240 k-points) on 16 vCPUs (Intel Xeon), summing to 8.9 min.", "r²SCAN+rVV10+SOC single point with band energies, 2 runs (12 atoms, 36 k-points): 14 min (bands at 20 k-points) and 20 min (with a search for the band edges over many further k-points) on 16 vCPUs (Intel Xeon).", "Together these used 34 vCPU-hours."]}}